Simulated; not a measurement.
{"formula": "Pd2Ga", "space_group": "Pnma", "property": "relaxed structure and ground state", "method": {"name": "r²SCAN+D4", "program": "dft", "in_general": "The crystal is relaxed with density functional theory in a plane-wave PAW code, using r²SCAN+D4, with spin. That is r²SCAN, a meta-GGA functional, with the D4 correction for dispersion forces. DFT starts from a learned potential's guess (PET-MAD or PET-OMat) where that lies near the starting structure, and from the starting structure too where the guess goes far. A few collinear magnetic orders are tried wherever a moment survives, and the relaxation keeps the starting symmetry unless such an order lowers it. All this is at 0 K, for perfectly ordered crystals, without zero-point energy, spin–orbit coupling or a Hubbard U. D4 adds an attraction between pairs of atoms, whose strength goes by their elements, their numbers of neighbours and their estimated charges, and a term for triples. For many elements the pairs' strength can change abruptly with the number of neighbours, which put steps of up to 40 meV per atom in the energies of their measured crystals as we scaled the cells. Such steps turned up with Be, Na, Mg, K, Ca, Cr, Mn, Fe, Co, Ni, Rb, Sr, Tc, Ru, Pd, In, Sn, Cs, Ba, Eu, Re, Os, Tl and Pb, though seldom with some of them. Smaller ones, of up to about 7 meV per atom, also turned up with some of the other elements, most often Mo and W."}, "notes": ["The dispersion term of r²SCAN+D4 can change abruptly with an atom's number of neighbours. As we scaled measured crystals' cells, this put steps of up to 23 meV per atom in the energies of some with Pd. We didn't check this crystal or its elements' references for such a step. One could make its cell and energy wrong."], "structure": {"cell": {"a": 5.51, "b": 4.047, "c": 7.776}, "sites": [["Pd", "4c", 0.0412, 0.25, 0.2076], ["Pd", "4c", 0.1637, 0.25, 0.5663], ["Ga", "4c", 0.2049, 0.25, 0.8921]], "relaxed_in": "r²SCAN+D4", "starting_structure": "a measured one from the Crystallography Open Database", "before_relaxation": {"space_group": "Pnma", "cell": {"a": 5.483, "b": 4.056, "c": 7.786}, "sites": [["Pd", "4c", 0.0429, 0.25, 0.2106], ["Pd", "4c", 0.1651, 0.25, 0.5666], ["Ga", "4c", 0.2016, 0.25, 0.8932]]}}, "values": {"volume_Å3_per_atom": 14.45, "density_g_per_cm3": 10.82, "formation_energy_eV_per_atom": -0.66, "band_gap_eV": 0.0, "magnetic_order": "none"}, "measured": ["Measured at 295 K: a = 5.483 Å, b = 4.056 Å and c = 7.786 Å (Kovnir et al., Zeitschrift für Kristallographie - New Crystal Structures 223, 7, 2008; COD 8102983). The relaxed volume is 0.1% larger. In the measured cell, the relaxed fractional coordinates put every atom within 0.03 Å of its measured place."], "notes_on_the_results": {"notes": ["Relaxed Pd₂Ga: space group Pnma, 12 atoms in the primitive cell, 14.45 Å³ per atom, 10.82 g/cm³", "Neighbours: Pd1 has 5 Ga (2 at 2.56, 1 at 2.61 and 2 at 2.85 Å) and 8 Pd at 2.82 to 2.98 Å. Pd2 has 5 Ga (3 at 2.54, 1 at 2.55 and 1 at 3.00 Å) and 8 Pd at 2.82 to 2.98 Å. Ga has 10 Pd at 2.54 to 3.00 Å. The shortest Ga–Ga distance is 3.46 Å.", "Formation energy: −0.660 eV per atom, from fcc Pd (space group Fm-3m, ferromagnetic in r²SCAN+D4, unlike the real metal; the moments lower it by about 10 meV per atom) and α-Ga (space group Cmce).", "Magnetism: no moments. No lower state came from starting with parallel spins.", "Band gap (r²SCAN+D4): none, so it is a metal. The density of states at the Fermi level, averaged over about 0.1 eV, is 0.40 per eV per atom."]}, "run_times": {"this_calculation": ["r²SCAN+D4 single point, 5 runs (12 atoms): from 8 s (200 k-points, light settings) to 18 s (480 k-points) on 4 vCPUs (AMD EPYC), summing to 62 s.", "r²SCAN+D4 relaxation, 2 runs (12 atoms, 5 steps): 7 s (210 k-points) and 12 s (480 k-points) on 16 vCPUs (AMD EPYC).", "r²SCAN+D4 single point with band energies (12 atoms, 280 k-points, bands at 240 k-points): 9 s on 16 vCPUs (AMD EPYC).", "Together these used 12 vCPU-minutes."]}}